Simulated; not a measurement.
{"formula": "MgCu5Zn2", "space_group": "P4/mmm", "property": "plasma frequency and Fermi velocity", "method": {"name": "r²SCAN", "program": "The DFT code and BoltzTraP2 26.3.1", "known_error": "In our tests on 28 metals, its plasma frequencies missed the measured ones by 13% in the median and were mostly too high, most of all in the magnets Fe and FeSn, at 1.7 and 2.6 times the measured."}, "notes": ["BoltzTraP2 interpolated the bands from 1224 irreducible k-points. The sums over the Fermi surface are at 300 K, without spin–orbit coupling. The plasma frequency is Drude's, unscreened. All electrons are taken to have one mean free path λ, which isn't calculated. Correlations that make electrons heavier are left out."], "structure": {"cell": {"a": 4.06, "c": 6.181}, "sites": [["Mg", "1a", 0, 0, 0], ["Cu", "1d", 0.5, 0.5, 0.5], ["Cu", "4i", 0, 0.5, 0.2658], ["Zn", "1b", 0, 0, 0.5], ["Zn", "1c", 0.5, 0.5, 0]], "relaxed_in": "r²SCAN", "starting_structure": "a calculated one from the Open Quantum Materials Database"}, "values": {"plasma_frequency_eV": 8.52, "rms_fermi_velocity_1e5_m_per_s": 11.3, "resistivity_times_mean_free_path_1e-16_ohm_m2": 7.8, "lowest_plasma_frequency_eV": 8.41, "highest_plasma_frequency_eV": 8.58, "resistivity_times_mean_free_path_along_best_axis_1e-16_ohm_m2": 7.65, "resistivity_times_mean_free_path_along_worst_axis_1e-16_ohm_m2": 8.11}, "ground_state": {"method": "r²SCAN", "program": "dft", "energy_above_hull_meV_per_atom": 55, "magnetic_order": "none"}, "notes_on_the_results": {"notes": ["The plasma frequency is 8.58 eV in the ab plane and 8.41 along c, with a root mean square of 8.52. On their own k-mesh, these sums have 0.28 states per eV and atom at the Fermi level.", "The resistivity times λ is 7.65 × 10⁻¹⁶ Ω m² in the ab plane and 8.11 along c, with a harmonic mean of 7.80."]}, "run_times": {"this_property": ["r²SCAN single point with band energies, 2 runs (8 atoms, 490 k-points): 14 s (bands at 84 k-points) and 15 s (bands at 196 k-points) on 4 vCPUs (AMD EPYC).", "r²SCAN single point with band energies, 5 runs (8 atoms, 490 k-points): from 11 s (bands at 320 k-points) to 15 s (bands at 1,224 k-points) on 16 vCPUs (AMD EPYC), summing to 62 s.", "BoltzTraP2, band interpolation and Boltzmann transport, 4 runs (8 atoms, 6 bands): from 11 s (84 irreducible k-points) to 21 s (1,224 irreducible k-points) on 4 vCPUs (AMD EPYC), summing to 57 s.", "Together these used 22 vCPU-minutes."]}}